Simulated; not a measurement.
{"formula": "Li3Mg2PaSe6", "space_group": "C2/m", "property": "effective masses", "method": {"name": "r²SCAN without spin–orbit coupling or phonons, as the bare bands' conductivity masses, averaged over each edge's carriers at 300 K", "program": "The DFT code and BoltzTraP2 26.3.1"}, "notes": ["A carrier's mass is the harmonic mean over directions.", "The distance to the next band is the least at one k-point, among the states within 0.1 eV of the edge.", "A density-of-states mass gives the effective density of states at 300 K, and can lie under the conductivity mass where a band isn't parabolic.", "Values are capped at 50 mₑ. A heavier mass is only rough, and the interpolation's noise can make it far too light.", "In reality an actinide's 5f bands are much changed by spin–orbit coupling and by correlation, which are left out, so the figures for any edge that is made of them are only a rough guide.", "Coordinates of k are in the reciprocal axes of the conventional cell.", "The remaining notes are on the crystal's structure and ground state.", "Few compounds of Pa have been made, so a missing competing phase is likelier than usual.", "The gap in r²SCAN is typically 20 to 30% too narrow, by our tests.", "With spin–orbit coupling a gap in r²SCAN is usually too narrow, so it needn't be nearer the real one than the gap without."], "caution": "Some of these results are doubtful; see the notes after them.", "structure": {"cell": {"a": 6.782, "b": 11.745, "c": 6.838, "beta": 109.27}, "sites": [["Li", "2a", 0, 0, 0], ["Li", "4g", 0, 0.3351, 0], ["Mg", "4h", 0, 0.1669, 0.5], ["Pa", "2d", 0, 0.5, 0.5], ["Se", "4i", 0.2457, 0, 0.7445], ["Se", "8j", 0.2494, 0.3322, 0.746]], "relaxed_in": "r²SCAN", "starting_structure": "a calculated one from the Alexandria database"}, "values": {"electron_mass_mₑ": "over 50", "electron_masses_by_direction_mₑ": {"at 14° from [10−1]": "over 50", "along b": "over 50", "at 13° from [101]": "over 50"}, "electron_density_of_states_mass_mₑ": 25, "effective_density_of_conduction_states_at_300_K_per_cm3": 3.1e+21, "conduction_bottom_at": "zone-boundary point k = (0, 1, 0.5)", "distance_to_the_next_conduction_band_eV": 0.13, "hole_mass_mₑ": 0.86, "hole_masses_by_direction_mₑ": {"along b": 0.53, "at 12° from [101]": 0.76, "at 13° from [10−1]": 3.6}, "hole_density_of_states_mass_mₑ": 1.7, "effective_density_of_valence_states_at_300_K_per_cm3": 5.7e+19, "valence_top_at": "zone-boundary point k = (0, 1, 0)", "distance_to_the_next_valence_band_eV": 0.04}, "ground_state": {"method": "r²SCAN", "program": "dft", "energy_above_hull_meV_per_atom": 0, "magnetic_order": "none"}, "notes_on_the_results": {"notes": ["Electrons, whose edge lies at the zone-boundary point k = (0, 1, 0.5): 83 mₑ at 14° from [10−1], 86 along b and 150 at 13° from [101], with a harmonic mean of 99. Their density-of-states mass, with all bands and valleys, is 24.9 mₑ. At the edge's own wavevector, the next band lies 0.26 eV higher. Among the states within 0.1 eV of the edge, that vertical distance falls to about 0.13 eV."], "on_the_method": {"known_error": "We have no test on bands as narrow as its electrons', whose masses depend strongly on the functional, and whose real carriers often hop as small polarons."}}, "run_times": {"this_property": ["r²SCAN single point with band energies, 5 runs (12 atoms, 32 k-points): from 10 s (bands at 320 k-points) to 23 s (bands at 268 k-points) on 16 vCPUs, summing to 86 s.", "r²SCAN single point with band energies (12 atoms, 32 k-points, bands at 1 k-point): 12 s on 4 vCPUs (Intel Xeon).", "BoltzTraP2, band interpolation and Boltzmann transport (12 atoms, 10 bands, 592 irreducible k-points): 9 s on 4 vCPUs (AMD EPYC).", "Together these used 24 vCPU-minutes."]}}